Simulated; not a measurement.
{"formula": "K2MgH2F2", "space_group": "I4/mmm", "property": "refractive index and optical absorption", "method": {"name": "r²SCAN by independent particles, moved to HSE06's gap, without excitons, local fields, phonons or spin–orbit coupling", "program": "dft", "known_error": "In our tests on 54 crystals with direct gaps over 1.2 eV, it missed the refractive index measured below the gap by 3% on average, while Abbe numbers were about a quarter too high, and absorption near the edge was often only half the measured."}, "notes": ["The onsets rest on HSE06's gap, which is too narrow in such halides, and leave out excitons, which lower a real edge and so take back part of that error. In our tests on five, that gap lay from 1.5 eV under the measured edge of absorption to 0.3 above it.", "Coordinates of k are in the reciprocal axes of the conventional cell.", "The remaining notes are on the crystal's structure and ground state.", "The gap in r²SCAN is typically 20 to 30% too narrow, by our tests."], "values": {"refractive_index_at_long_wavelengths": 1.53, "electronic_permittivity": 2.35, "refractive_index_at_589_nm": 1.55, "refractive_index_at_589_nm_by_polarisation": {"across c": 1.57, "along c": 1.52}, "birefringence_at_long_wavelengths": 0.039, "birefringence_at_589_nm": 0.045, "abbe_number": 45, "onset_of_direct_absorption_at_1_per_μm_eV": 6.71, "onset_above_band_gap_eV": 2.07, "onset_of_direct_absorption_at_10_per_μm_eV": 7.08, "direct_absorption_at_589_nm_per_μm": 0, "efficiency_of_an_ideal_solar_cell_0.5_μm_thick_by_direct_absorption_percent": 0.0}, "structure": {"cell": {"a": 3.916, "c": 13.29}, "sites": [["K", "4e", 0, 0, 0.3508], ["Mg", "2a", 0, 0, 0], ["H", "4c", 0, 0.5, 0], ["F", "4e", 0, 0, 0.1518]], "relaxed_in": "r²SCAN", "starting_structure": "a calculated one from the Alexandria database"}, "ground_state": {"method": "r²SCAN", "program": "dft", "energy_above_hull_meV_per_atom": 22, "magnetic_order": "none"}, "notes_on_the_results": {"notes": ["Every transition is moved up by 0.63 eV, which makes the least direct gap 4.65 eV, as in HSE06. That is also its band gap, to within 0.02 eV.", "The transition across r²SCAN's least direct gap, at the zone-boundary point k = (0, 0, 1), is forbidden or nearly so: its Kane energy 2|p|²/m is under 0.01 eV. The first transition at that point whose mean Kane energy is 1 eV or more lies 2.73 eV higher.", "Direct absorption that is under 1 per μm, but can still matter in a thick piece, begins at the least direct gap of 4.65 eV.", "Some polarisation reaches 1 per μm at 6.60 eV, and at 6.97 eV all of them do, a spread of 0.36 eV. By axis, it is first reached at 6.97 eV across c and 6.60 eV along c.", "Up to 12 eV, the mean ε₂, smoothed by 0.1 eV, has peaks of 4.9 at 7.6 eV and 3.3 at 10.4 eV."]}, "run_times": {"this_property": ["HSE06 single point with band energies (7 atoms, 75 k-points, bands at 1 k-point): 9 s on 16 vCPUs (Intel Xeon).", "r²SCAN single point with independent-particle optics (7 atoms, 147 k-points, 45 bands, k·p interpolation between the k-points): 14 s on 4 vCPUs (Intel Xeon).", "r²SCAN single point with independent-particle optics (7 atoms, 147 k-points, 1 k-point for the optics, 13 empty bands): 3 s on 4 vCPUs (AMD EPYC).", "Together these used 3.5 vCPU-minutes."]}}